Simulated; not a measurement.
{"property": "capture of carriers at a defect's level", "host": "Hf₀.₅Zr₀.₅O₂ in hafnia's polar orthorhombic form, with Hf and Zr in alternate (001) planes", "formula": "HfZrO4", "space_group": "Pc", "defect": "La on a site of Hf next to Y on a site of Zr", "symbol": "La_Hf–Y_Zr", "level": "(-1/-2)", "series": ["Capture at the levels of La_Hf–Y_Zr in Hf₀.₅Zr₀.₅O₂ in hafnia's polar orthorhombic form, with Hf and Zr in alternate (001) planes", "Capture at the (-1/-2) level of La_Hf in Hf₀.₅Zr₀.₅O₂ in hafnia's polar orthorhombic form, with Hf and Zr in alternate (001) planes, alone and with a neighbouring defect", "Capture at the (-1/-2) level of Y_Zr in Hf₀.₅Zr₀.₅O₂ in hafnia's polar orthorhombic form, with Hf and Zr in alternate (001) planes, alone and with a neighbouring defect"], "method": "Every value is calculated by DFT, and not measured, in our plane-wave PAW DFT code. Each is under its method's name: the screened hybrid HSE06; DD-r²SCAN, which is r²SCAN with a share of 1/ε∞ = 0.205 of unscreened exact exchange; the middle-range hybrid HISS; or plain r²SCAN, whose gap is too narrow. The cell has 144 sites, on r²SCAN's lattice, with one mean-value k-point and smooth cutoffs centred on 510 eV (HSE06 and HISS) and 540 eV (DD-r²SCAN and r²SCAN). Each charge's start came from a search of many sites, shapes and spins in r²SCAN and HSE06, on an earlier build. HSE06 relaxed those starts. To find two states that a downhill path joins, one charge's structure is then given the other charge and relaxed. Each method relaxed both states at those spins, and followed each along the line through the minima, with closed shells kept unpolarised. Lower electronic states were searched for at both minima's structures, and not at the other points. The points take a looser SCF tolerance than the default, which moved a test's energy by under 0.2 meV. Where the carrier leaves its orbital on the defect, the difference of the two curves is extended as a straight line. Levels have Kumagai and Oba's correction (Phys. Rev. B 89, 195205), and count from that method's own band edges. The ions beyond the cell are added, as a second vibration that a point charge displaces, to the relaxation energies, Huang–Rhys factors, light, barriers and cross-sections. Cross-sections follow Alkauskas, Yan and Van de Walle (Phys. Rev. B 90, 075202), on each method's anharmonic curves. All take HSE06's electron–phonon coupling with the bands within 26 meV of the edge, uncorrected for the cell's charge, and a point charge's Sommerfeld factor at HSE06's harmonic mean mass. That analysis is by our own code. There is no spin–orbit coupling, dispersion term, vibrational entropy or narrowing of the gap by vibrations.", "lab_check": {"result": "This kind missed most of the marks that were set before it was compared with measurements. Only its levels passed. The figures are HSE06's, mostly for Si, Ge and GaN, and no gate oxide or silicon nitride was checked.", "levels": "Passed in HSE06 and DD-r²SCAN, and missed in the other two. 55 of 57 were found, and missed by 0.13 eV on average (10% of the gap), and by up to 0.67. DD-r²SCAN's missed by 0.13, HISS's by 0.18 and r²SCAN's by 0.28. Differences within a host missed by 0.14 eV, which is 90% of their mean size, though those over 0.2 eV had the right sign in 93% of pairs. The only three in oxides (Ga₂O₃ and ZnO) were all about 0.4 eV too shallow (34 to 71% of their depth). HSE06's gaps of GaN and AlN are 8% too narrow, and the other hybrids' 5 to 16% too wide. Oxides' gaps may be further off.", "relaxation_energies": "Missed. 20 were too large by 0.17 eV on average (53% of the measured mean), as an offset and not a factor, and the other hybrids' were larger still. In GaN about 0.07 eV of that comes from how the measured ones are defined. Changes within a host were good to 28%, and those over 0.1 eV had the right sign in 96% of pairs. Ten phonon energies were 37% too low, largely as they leave out the ions beyond the cell.", "light": "Missed. All 16 energies were too low, by 0.45 eV on average (17%; DD-r²SCAN's missed by 12% and HISS's by 11%) and by up to 1.3 in ZnO, though changes over 0.2 eV within a host all had the right sign. Ten widths in GaN were within 11% on average, but their order was unreliable.", "cross_sections": "Missed badly. 30 of 44 got a value. The 16 that release under three times their relaxation energy were off by a median factor of 10, and by up to 10⁵. The other 14 were off by a median factor of about 6,000, and by up to 10¹⁰ or more, nearly all too low, as were all 7 at attractive centres.", "barriers": "Missed. The cross-sections' own had a value for only 11, which missed by 0.02 eV on average, or as much as their size. Of the 16 classical barriers on the curves, 8 were under 0.1 eV, and the rest were 0.12 to 2.3 eV. So a high barrier or a small cross-section here doesn't show that the real capture is slow."}, "known_error": "A random sample, of 69 levels of 25 defects, was repeated in HSE06 in a cell about twice as large, at one k-point. In gaps over 2 eV the levels moved by 0.3% of the gap on average, the relaxation energies by 1.5% of their mean and the barriers by 5% of theirs. In narrower gaps those were 1.3%, 7% and 27%, the last mostly in a few cases. Cross-sections typically moved under twofold, but at worst by over 10⁵ (in Ge). By the later, fuller set of those repeats, about one in nine distances between the minima, and one in seven Huang–Rhys factors, moved by 10% or more. Searching 26 crossings in all coordinates changed their barriers by about 20% of their mean, and lowered 5 by over 0.1 eV. In a small cell, VASP's HSE06 repeated 172 sums of the two relaxation energies to 0.3% of their mean in the wider gaps, and to 0.5% in the narrower. In one more it ended in another electronic state, and was 55% higher. A barrier that rests on an extended curve is rough. Searching 61 defects again, with three times the random moves, found a lower state at 7 of their 183 stable charges (4%).", "definitions": "Q is the mass-weighted distance along the straight line from the higher charge's minimum (x = 0) to the lower's (x = 1). A charge's relaxation energy is its energy at the other's structure above its own minimum. Its phonon energy is from the cell's curvature along Q about that minimum, and its Huang–Rhys factor counts the phonons in its relaxation. A barrier on the curves is the least classical energy at which the two states meet, with the carrier at its band's edge. Tunnelling or a crossing off the line can make a real activation energy far lower, and a repulsive centre's field adds to it. Marcus's is (released − λ)²/4λ, for the mean relaxation energy λ, where the two are within twofold. A capture is inverted if it releases more than the final charge's relaxation energy. Light's energies are vertical ones, between the level and that band's edge. They're given where they lie in the gap and both charges keep the carrier on the defect, and don't show that it glows. A width is at half height, for a Gaussian. It takes one vibration along the line for all those in the cell, and so is narrower than they would give wherever soft and stiff ones both take part. A cross-section is for direct capture by many phonons alone, into one final structure, and is the coefficient over √(3kT/m), with the density-of-states mass. It leaves out capture through excited or hydrogen-like states, other vibrations, Auger capture and light, so a real one can be far larger. The carrier is taken to be in its band, though many oxides trap holes by themselves. A host's atom between the sites, with an empty site beside it, has sometimes just swung aside by about 1 Å, with its bonds whole. A small v is a vacancy.", "notes_with_values_in_HSE06_unless_they_name_another_method": ["In this host HSE06 traps a hole with no defect, about 0.35 eV from its band's edge. So a defect binds one only by as much as its level is deeper than that.", "Some of these results are doubtful; see the notes after them."], "band_gap_eV": {"HSE06": 5.62, "DD-r²SCAN": 6.33, "HISS": 6.49, "r²SCAN": 4.47}, "level_above_valence_band_eV": {"HSE06": 0.88, "DD-r²SCAN": 1.24, "HISS": 1.27, "r²SCAN": 0.29}, "distance_between_the_minima_u½Å": {"HSE06": 3.18, "DD-r²SCAN": 3.27, "HISS": 3.42, "r²SCAN": 2.78}, "longest_move_of_an_atom_Å": {"HSE06": 0.23, "DD-r²SCAN": 0.23, "HISS": 0.19, "r²SCAN": 0.19}, "part_of_each_relaxation_energy_from_ions_beyond_the_cell_eV": 0.29, "states": [{"charge": -1, "net_spin_μB": 1, "structure_in_HSE06": "One Y lies on a 7-fold site of Zr, with 7 O at 2.16 to 2.37 Å. Those two atoms are 3.56 Å apart.", "relaxation_is_a_rough_one_from_an_extended_curve_in": "HSE06, DD-r²SCAN and r²SCAN", "relaxation_energy_eV": {"HSE06": 1.06, "DD-r²SCAN": 1.15, "HISS": 1.27, "r²SCAN": 0.71}, "phonon_energy_meV": {"HSE06": 28, "DD-r²SCAN": 28, "HISS": 28, "r²SCAN": 23}, "Huang_Rhys_factor": {"HSE06": 31.0, "DD-r²SCAN": 35.0, "HISS": 39.0, "r²SCAN": 21.0}}, {"charge": -2, "net_spin_μB": 0, "structure_in_HSE06": "One La lies on a 7-fold site of Hf, with 8 O at 2.23 to 3.02 Å. One Y lies on a 7-fold site of Zr, with 7 O at 2.15 to 2.37 Å. Those two atoms are 3.56 Å apart.", "relaxation_energy_eV": {"HSE06": 1.45, "DD-r²SCAN": 1.45, "HISS": 1.48, "r²SCAN": 1.11}, "phonon_energy_meV": {"HSE06": 30, "DD-r²SCAN": 30, "HISS": 30, "r²SCAN": 29}, "Huang_Rhys_factor": {"HSE06": 42.0, "DD-r²SCAN": 42.0, "HISS": 44.0, "r²SCAN": 32.0}}], "electron_capture": {"reaction": "La_Hf–Y_Zr(-1) + e⁻ → La_Hf–Y_Zr(-2)", "centre": "repulsive", "energy_released_eV": {"HSE06": 4.74, "DD-r²SCAN": 5.09, "HISS": 5.23, "r²SCAN": 4.18}, "Marcus's_barrier_eV": {"HSE06": 2.43, "DD-r²SCAN": "over 2.5", "HISS": "over 2.5", "r²SCAN": "over 2.5"}, "emitted_light_eV": {"HSE06": 3.29, "DD-r²SCAN": 3.64, "HISS": 3.75, "r²SCAN": 3.07}, "its_width_at_0_K_eV": {"HSE06": 0.61, "DD-r²SCAN": 0.59, "HISS": 0.57, "r²SCAN": 0.56}, "doubts_on_the_cross_section": "In HSE06 the capture releases over three times its relaxation energy, where one vibration gives far too little, and other routes usually take over.", "direct_multiphonon_cross_section_at_300_K_cm²": {"HSE06": "under 1e-24", "DD-r²SCAN": "under 1e-24", "HISS": "under 1e-24", "r²SCAN": "under 1e-24"}, "in_HSE06": {"coupling_eV_per_u½Å": 0.011, "coupling_taken_at": "La_Hf–Y_Zr(-1)", "Sommerfeld_factor_at_300_K": 0.015}}, "hole_capture": {"reaction": "La_Hf–Y_Zr(-2) + h⁺ → La_Hf–Y_Zr(-1)", "centre": "attractive", "energy_released_eV": {"HSE06": 0.88, "DD-r²SCAN": 1.24, "HISS": 1.27, "r²SCAN": 0.29}, "barrier_rests_on_an_extended_curve_in": "HSE06, DD-r²SCAN and r²SCAN", "barrier_on_the_curves_eV": {"HSE06": 0.01, "DD-r²SCAN": 0.0, "HISS": 0.0, "r²SCAN": 0.07}, "Marcus's_barrier_eV": {"HSE06": 0.03, "DD-r²SCAN": 0.0, "HISS": 0.0, "r²SCAN": 0.11}, "absorbed_light_that_frees_the_carrier_eV": {"HSE06": 2.33, "DD-r²SCAN": 2.69, "HISS": 2.75, "r²SCAN": 1.4}, "doubts_on_the_cross_section": "A value over 1.7e-14 cm² passes what s-wave scattering allows at 300 K, so it only shows that the capture is very fast.", "direct_multiphonon_cross_section_at_300_K_cm²": {"HSE06": 7e-13, "DD-r²SCAN": 9.8e-13, "HISS": 1.2e-12, "r²SCAN": 7.2e-14}, "its_range_among_the_hybrids_in_decades": 0.2, "in_HSE06": {"coupling_eV_per_u½Å": 0.039, "coupling_taken_at": "La_Hf–Y_Zr(-1)", "Sommerfeld_factor_at_300_K": 18.0, "coefficient_at_300_K_cm³_per_s": 5.2e-06, "cross_section_cm²": {"150 K": 1.6e-12, "450 K": 4.2e-13}, "its_activation_energy_near_300_K_eV": -0.03}}, "agreement_between_methods": {"the_level_lies": {"in the gap's lower half": "HSE06, DD-r²SCAN, HISS and r²SCAN"}, "the_lower_barrier_on_the_curves_is": {"the hole's": "HSE06, DD-r²SCAN, HISS and r²SCAN"}, "the_electron's_capture_is": {"inverted": "HSE06, DD-r²SCAN, HISS and r²SCAN"}, "the_hole's_capture_is": {"not inverted": "HSE06, HISS and r²SCAN", "inverted": "DD-r²SCAN"}, "range_of_λ_among_the_hybrids_as_percent_of_its_mean": 9}, "atoms_in_HSE06": {"orbital_that_takes_the_carrier": "By Löwdin's projections at x = 0.5 and one k-point, which can make like atoms differ, it has 44% on O13 (mostly p) and 32% on O12 (mostly p), and 10% on the half of the atoms that is furthest from the defect.", "bonds_and_near_distances_that_change_most_Å_from_-1_to_-2": ["O12–O13 2.28 → 2.66", "O12–La1 2.533 → 2.390", "O13–Zr2 2.270 → 2.140", "O13–Hf2 2.128 → 2.036", "Hf1–O14 2.143 → 2.233", "Zr1–O15 2.185 → 2.264", "Hf2–O16 2.163 → 2.242"], "columns": "atom | place at x = 0, in Å from the defect's middle | move to x = 1, in Å | moments at x = 0 and 1, in μB | Bader charges likewise", "nearest_atoms": ["La1 | 0.12 1.23 -1.28 | -0.03 0.01 0.02 | 0.02 0.00 | 2.18 2.18", "Y1 | -0.12 -1.23 1.28 | 0.00 -0.01 0.01 | 0.00 0.00 | 2.27 2.27", "O1 | 0.75 -3.03 0.46 | 0.01 0.01 0.00 | 0.00 0.00 | -1.38 -1.38", "O2 | 1.30 -0.13 2.58 | 0.00 0.00 0.01 | 0.00 0.00 | -1.40 -1.40", "O4 | -1.41 0.11 0.00 | -0.02 -0.02 0.03 | 0.01 0.00 | -1.38 -1.39", "O7 | -1.43 0.23 2.58 | 0.00 0.00 0.01 | 0.00 0.00 | -1.39 -1.39", "O8 | 1.59 -0.18 0.01 | -0.01 0.00 0.01 | 0.00 0.00 | -1.38 -1.38", "O9 | 0.79 2.23 0.77 | -0.01 -0.02 0.03 | 0.00 0.00 | -1.35 -1.35", "O11 | -1.51 0.05 -2.66 | -0.01 -0.01 0.01 | 0.00 0.00 | -1.38 -1.38", "Zr1 | 2.54 1.13 -3.92 | -0.05 0.04 0.06 | 0.00 0.00 | 2.73 2.73", "Hf1 | 2.82 4.02 -1.26 | 0.02 -0.13 -0.07 | -0.01 0.00 | 2.75 2.75", "O13 | 4.49 2.81 -2.03 | 0.13 0.09 0.01 | 0.52 0.00 | -1.05 -1.38", "Zr2 | 5.13 3.88 -3.93 | 0.01 -0.03 0.06 | 0.01 0.00 | 2.73 2.73", "O14 | 4.08 5.26 -0.04 | 0.00 -0.01 0.00 | 0.00 0.00 | -1.39 -1.39", "Hf2 | 5.49 1.08 -1.30 | -0.02 0.10 -0.02 | 0.00 0.00 | 2.77 2.77", "O15 | 4.07 0.16 -5.13 | 0.00 0.01 0.01 | 0.00 0.00 | -1.39 -1.39", "O16 | 6.72 -0.19 -0.06 | 0.01 0.01 0.00 | 0.00 0.00 | -1.39 -1.39"]}, "curves_in_HSE06": {"columns": "x | Q in u½Å | the cell's energy in eV above its own minimum, of La_Hf–Y_Zr(-1) | of La_Hf–Y_Zr(-2). Brackets mark a point that the curve leaves out, as one charge's electrons are changing their state there or before it, and a dash one that wasn't obtained.", "points": ["-1.48 | -4.70 | 2.633 | (7.833)", "-1.13 | -3.58 | 1.428 | 5.695", "-0.77 | -2.44 | 0.623 | 3.835", "-0.40 | -1.27 | 0.160 | 2.341", "0.00 | 0.00 | 0.000 | 1.161", "0.25 | 0.79 | 0.056 | 0.643", "0.50 | 1.59 | 0.212 | 0.282", "0.75 | 2.38 | 0.445 | 0.070", "1.00 | 3.18 | (0.659) | 0.000", "1.35 | 4.30 | (0.790) | 0.136", "1.74 | 5.55 | – | 0.595", "2.15 | 6.82 | – | 1.397", "2.57 | 8.17 | – | 2.598"]}, "host_crystal": {"primitive_cell_Å": ["0.0000 5.0511 0.0000", "-0.0077 0.0000 5.0781", "5.2654 0.0000 -0.0080"], "supercell_matrix": [[-2, 1, -1], [1, -2, -1], [-1, -2, 1]], "nearest_image_Å": 12.5, "means_over_directions_in_r²SCAN": {"optical_permittivity": 4.88, "static_permittivity": 23.6, "mean_longitudinal_optical_phonon_meV": 83}, "masses_of_one_band_and_valley_in_HSE06": {"electron": {"density_of_states": 1.8, "harmonic_mean": 1.8}, "hole": {"density_of_states": 2.5, "harmonic_mean": 1.7}}}, "notes_on_the_results": {"notes_with_values_in_HSE06_unless_they_name_another_method": ["La_Hf–Y_Zr(-1) is never the lowest charge (a negative U), by at least 0.24 eV: 0 and -2 are equal at 1.08 eV from the valence band's edge.", "This La_Hf–Y_Zr(-2) lies 0.04 eV above the lowest that was found at that charge. The level between the two charges' lowest states is at 0.84 eV from the valence band's edge.", "In the search for starts this pair at -2 lay above its separated parts at every Fermi level, so there it isn't bound, and would last only while they can't move."]}, "run_times": ["HSE06 relaxation and search for lower electronic states in our DFT code, 3 runs (144 atoms): 28 to 38 s each on one H100.", "HSE06 in our DFT code: both charges' relaxations, the points of both curves, and the searches for lower electronic states (144 atoms): 212 s on one H100.", "HSE06 relaxation of the perfect supercell, and band edges in the primitive cell, in our DFT code (144 atoms): 24 s on one H200.", "HSE06 electron–phonon couplings with the band edges in our DFT code (144 atoms): 136 s on one H100.", "DD-r²SCAN in our DFT code: both charges' relaxations, the points of both curves, and the searches for lower electronic states (144 atoms): 270 s on one H100.", "DD-r²SCAN relaxation of the perfect supercell, and band edges in the primitive cell, in our DFT code (144 atoms): 24 s on one H200.", "HISS in our DFT code: both charges' relaxations, the points of both curves, and the searches for lower electronic states (144 atoms): 310 s on one H100.", "HISS relaxation of the perfect supercell, and band edges in the primitive cell, in our DFT code (144 atoms): 34 s on one H200.", "r²SCAN in our DFT code: both charges' relaxations, the points of both curves, and the searches for lower electronic states (144 atoms): 1,745 s on 32 vCPUs (Intel Xeon Platinum 8488C).", "r²SCAN relaxation of the perfect supercell, and band edges in the primitive cell, in our DFT code (144 atoms): 17 s on 32 vCPUs (AMD EPYC)."]}